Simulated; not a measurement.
{"formula": "Al4TiO8", "space_group": "C2/m", "property": "point defect", "of": {"defect": "interstitial Ti"}, "method": {"name": "r²SCAN supercell at one k-point, searched from several starting structures in PBEsol, corrected for its size, and set against HSE06's band edges", "program": "VASP 6.6.1, with our DFT code for the band edges and the permittivity, and pydefect 0.10.1 for the correction", "known_error": "This sort of defect wasn't checked systematically, but donors' levels deeper than 0.1 eV were 0.4 eV from measured ones on average, and anion vacancies' 0.6 eV; formation energies were 0.5 eV off for Schottky and Frenkel pairs, nearly all in halides, and a like calculation of neutral oxygen vacancies was 0.8 eV off."}, "notes": ["Charges from +4 to 0 were calculated, in a supercell of 104 atoms whose images lie 11.0 Å apart. There, at one mean-value k-point, away from Γ, VASP relaxed 16 defect structures with PBEsol, and then, with r²SCAN, the best at each charge that the defect held. A relaxation stops, often at its first step in the second functional, once it is predicted to gain under 4 meV more in the first or 8 meV in the second, and that gain is counted. One that runs out of steps may have up to 50 meV left. The size correction (after Kumagai and Oba) uses a static permittivity of 8 to 43 by axis.", "The remaining notes are on the crystal's structure and ground state.", "The gap in r²SCAN is typically 20 to 30% too narrow, by our tests."], "caution": "Some of these results are doubtful; see the notes after them.", "structure": {"cell": {"a": 11.724, "b": 2.935, "c": 9.248, "beta": 123.82}, "sites": [["Al", "4i", 0.238, 0, 0.6323], ["Al", "4i", 0.4631, 0, 0.2892], ["Ti", "2a", 0, 0, 0], ["O", "4i", 0.1047, 0, 0.6846], ["O", "4i", 0.1702, 0, 0.2259], ["O", "4i", 0.3564, 0, 0.5435], ["O", "4i", 0.439, 0, 0.0834]], "relaxed_in": "r²SCAN", "starting_structure": "a calculated one, made by putting other elements into a structure from the Materials Project or the Crystallography Open Database and relaxing it with the learned potential PET-OMat"}, "values": {"host_band_gap_eV": 4.17, "stable_charges": [4, 3, 2, 1, 0], "further_charges_may_be_stable": true, "transition_levels": [{"charges": "+4/+3", "above_valence_band_eV": 2.16, "below_conduction_band_eV": 2.02}, {"charges": "+3/+2", "above_valence_band_eV": 3.67, "below_conduction_band_eV": 0.5}, {"charges": "+2/+1", "above_valence_band_eV": 3.9, "below_conduction_band_eV": 0.27}, {"charges": "+1/0", "above_valence_band_eV": null, "below_conduction_band_eV": null}], "formation_energy_with_fermi_level_at_valence_band_top_eV": {"+4": -10.88, "+3": -8.73, "+2": -5.06, "+1": -1.15, "0": null}, "formation_energy_with_fermi_level_in_mid_gap_eV": -2.54, "growth_for_these_energies": {"favours_the_defect": "most", "chemical_potentials_from_elements_at_0_K_eV": {"Ti": -1.98}, "in_equilibrium_with": ["the phases into which the crystal would decompose, in its place", "solid TiO₂ from the Materials Project", "solid Ti₅O₉"]}, "opposite_growth": {"chemical_potentials_from_elements_at_0_K_eV": {"Ti": -7.78}, "in_equilibrium_with": ["the phases into which the crystal would decompose, in its place", "O₂ gas at 1000 K and 1 bar", "solid TiO₂ from the Materials Project"], "adds_to_formation_energy_eV": 5.8}, "unpaired_electrons": {"+4": 0, "+3": 1, "+2": null, "+1": 1}, "capture_of_a_carrier": {"charge_before": 3, "captures": "hole", "zero_phonon_line_eV": 2.16, "relaxation_energy_eV": 1.21, "mean_phonon_energy_meV": 70, "huang_rhys_factor": 17.3, "classical_barrier_to_nonradiative_capture_eV": 0.18, "emission_peak_if_radiative_eV": 0.94, "emission_width_at_300_K_eV": 0.73}}, "ground_state": {"method": "r²SCAN", "program": "our DFT code", "energy_above_hull_meV_per_atom": 21, "magnetic_order": "none"}, "notes_on_the_results": {"notes": ["Aligned by the mean electrostatic potential, HSE06's valence-band top lies 0.84 eV below r²SCAN's, and its conduction-band bottom 0.45 eV above r²SCAN's, whose gap is 2.88 eV with the supercell's settings. Unless it is said below, a deep level stays put while those edges move, so its depth changes by that edge's shift.", "The level (+1/0) isn't given: a further electron may well be held like the one before it, but this method can't show how deeply. It isn't known whether the defect can turn negative. At a charge of +2 and +1 the electron has a wide orbital made of the band's own states, so that electron's energy is counted from the conduction-band bottom, and moves with it from r²SCAN to HSE06.", "At a charge of +4, it has 4 O at 1.93 Å. At a charge of +3, with one unpaired electron and 93% of the atoms' spin on one Ti, it has 4 O at 1.96 to 2.09 Å. At a charge of +2, with two unpaired electrons and 48% of the atoms' spin on one Ti, it has 4 O at 1.97 to 2.07 Å. At a charge of +1, with one unpaired electron and 40% of the atoms' spin on one Ti, it has 5 O at 2.04 to 2.44 Å.", "These energies put the crystal 21 meV per atom above its competing phases of other formulas, which is within the functional's error, so it is taken as level with them, which narrows the chemical potentials' range or fixes them. From its element at 0 K, whatever else that would form, it costs 1.98 eV less.", "At a charge of +3 the defect can capture a hole from the valence-band top, which frees 2.16 eV. The atoms then move, by 1.7 amu^½ Å in mass-weighted distance, and give 1.21 eV to phonons, so the emission peaks at 0.94 eV. Of that relaxation, 0.48 eV is the correction for the cell's size, mostly for the ions' polarisation beyond it. The motion and its forces are only those within the cell. By the forces that set off that motion, the phonons' mean energy is 70 meV, and so the Huang–Rhys factor is 17. That makes the band 0.69 eV wide at half its height in the cold, and 0.73 eV at 300 K. The two states' parabolas cross 0.18 eV up, which is the classical barrier to capture without light. Any error in HSE06's gap passes into these energies. Stiff modes rule the phonons' mean energy, so the Huang–Rhys factor is a lower bound. The hole is taken from its band's edge, though by this method it first traps itself in this crystal, by 1.10 eV, which would lower the zero-phonon line by as much. In our tests in GaN, this method's emission peaks were 0.15 to 0.9 eV too low.", "Where Ti has a partly filled d or f shell, its levels are less sure, since r²SCAN misplaces such a shell. The spin isn't settled, since with no unpaired electrons the charge of +2 lies only about 0.11 eV higher than with two. At a charge of 0 a state with two unpaired electrons lay lowest in PBEsol, but had some of its charge in a band. So the one that was kept, with no unpaired electrons, may be an excited state, and that charge more stable than it seems.", "These further numbers aren't settled. By r²SCAN's own states, at +4, +3, +2, +1 and 0, (+1/0) lies 0.33 eV inside the conduction band. A carrier in a wide orbital is counted from its band edge there, and moves with it from r²SCAN to HSE06. The energy of so spread an electron depends on the cell. At its one k-point, the perfect crystal's lowest empty level lies 0.00 eV above the conduction-band bottom.", "These numbers aren't settled, and are only for information. With the Fermi level at the valence-band top, the formation energy came out at 2.92 eV or less at a charge of 0. A bound isn't a run's energy, but that of the next charge with a weakly bound carrier added.", "O₂ is taken as no richer than at 1000 K and 1 bar, and all else is at 0 K. With the Fermi level less than 2.91 eV above the valence-band top its energy is below zero, so it would form until it had pushed the Fermi level back.", "The size correction reaches 2.2 eV, so the energy at a charge of +4 is less sure. The charge +2 is stable by only 0.12 eV, which is within this method's error, so it may not be stable at all. Each charge's spin was chosen at a k-point that splits degenerate levels, and in PBEsol unless another came close there, so a higher one may be the true one. Only its likeliest places were calculated, so a lower one may have been missed. Only the nearest neighbours are listed, so longer bonds may be left out. In such a compound of Ti, HSE06's gap may be too wide as well as too narrow, and the levels' depths err with it. The edges' error also passes into the formation energies of charged states, and of those with a shallow or localised carrier."]}, "run_times": {"this_property": ["Our DFT code, r²SCAN single point (13 atoms, 80 k-points): 6 s on 4 vCPUs (Intel Xeon 6975P-C).", "Our DFT code, HSE06 single point with band energies (13 atoms, 108 k-points, bands at 3 k-points): 63 s on 16 vCPUs (AMD EPYC).", "Our DFT code, r²SCAN single point with band energies (13 atoms, 144 k-points, bands at 4 k-points): 9 s on 4 vCPUs (AMD EPYC).", "Our DFT code, r²SCAN DFPT Γ-point phonons, permittivity and Born charges with their ground state (13 atoms, 108 k-points, further k-points of its own for the field's response): 40 s on 4 vCPUs (Intel Xeon 6975P-C).", "pydefect, finite-size charge corrections, 19 runs: 2 to 5 s each on 4 vCPUs, summing to 54 s.", "Its runs, timed or not, include those on the perfect crystal, and any on an element, but not those behind its hull of competing phases."]}}